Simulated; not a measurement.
{"material": "amorphous SiO₂/largely crystalline HfO₂ with an oxide layer of 50% B and 50% Pa, at 3.6×10¹⁴ cations/cm²", "family": "thinner and thicker dipole layers between amorphous silica and largely crystalline hafnia", "design": {"dopant": "Pa", "codopant": "B", "share": 50, "cations": 4}, "added_cations_1e14_per_cm2": {"B": 1.81, "Pa": 1.81}, "method": "Learned potentials made this structure. NEP89 quenched the two films, and PET-MAD relaxed them, and then, with every mass set to 25 u, melted the middle of the stack at 5000 K, held it at 3200 K for 4.5 ps, cooled it to 1400 K in 9 ps and then to 100 K, and relaxed it. r²SCAN at 500 eV (PAW, Γ point, dipole correction) then relaxed it for up to 12 steps, towards 0.12 eV/Å. Atoms tagged 0 stayed where the potentials put them, and those tagged 2 moved as one body. The undoped stacks' and crystalline oxides' values were calculated beforehand in the DFT code, with the same PAW files. A threshold shift is the vacuum step of a blank, which is the same stack with a layer of HfO₂, less this stack's. The blank's layer has as many cations as this one. What HSE06 adds to the blank is taken from a blank with eight. No cell was tested for whether bonds still join the silica to the hafnia.", "check_against_measurements": "At this dose the method failed its check. With La, Al and Y, mean shifts from the blank were 0.165 V off, where predicting no shift gives 0.166, though the three came out in the measured order. From the stack with no layer, which wasn't the check's zero, they were 0.05 V off. The measured values were interpolated or scaled from other doses, and the other elements and quantities are unchecked at this one. No measured shift was compared for B. No measured shift was compared for Pa.", "limits": "There is no silicon channel, gate metal or fixed charge, and the layer was put at the interface by hand. The potentials have no explicit long-range electrostatics. PET-MAD's energies favour large dipoles more than r²SCAN's do, so it probably exaggerates differences between layers. The slab's free faces can set its gap. The melt's height is fixed by an assumed volume for each oxide, which the added thickness mostly repeats.", "note": "This is one small glass. Its step scatters from glass to glass by 0.6 to 1.2 V, depending on the layer, so only the mean of many is a prediction. A state's shares are as the DFT code divides it among the atoms, and another division would give other shares.", "zero_of_the_shifts": "The blank only adds HfO₂ to HfO₂, which should shift nothing, yet its vacuum step lies 0.21 ± 0.05 V from that of the stack with no layer, for an unknown cause. So the zero of these shifts is unsure by about that much, and those from the blank were mostly more negative than the measured ones.", "threshold_shift_of_all_cells_V": {"mean": -0.231, "standard_error": 0.065, "cells": 126, "mean_from_the_stack_with_no_layer": -0.014}, "r2SCAN": {"vacuum_step_hafnia_less_silica_eV": -0.526, "slab_gap_eV": 1.913, "highest_filled_state_shares": {"O": 0.93, "Si": 0.0, "Hf": 0.06, "B": 0.0, "Pa": 0.0}, "lowest_empty_state_shares": {"O": 0.1, "Si": 0.0, "Hf": 0.01, "B": 0.0, "Pa": 0.9}, "threshold_shift_V": -1.845, "largest_force_left_eV_per_angstrom": 0.089, "dopants": {"B": {"effective_coordination_number": 2.95, "oxygen_bond_angstrom": 1.366, "share_of_its_oxygens_on_Si": 0.33, "share_of_its_oxygens_on_Hf": 0.67}, "Pa": {"effective_coordination_number": 4.76, "oxygen_bond_angstrom": 2.134, "share_of_its_oxygens_on_Si": 0.6, "share_of_its_oxygens_on_Hf": 0.5}}, "Si_O_Si_bridges": 40, "oxygens_on_one_Si": 16, "O_O_bonds": 0}, "structure_from_the_learned_potentials": {"cell_angstrom": [10.5, 10.5, 28.0], "elements": "O O Si O Si Si Si O O O O Si O O O O O O O Si O Si O Si O Si Si O O Si O Si O O O O O Si O O Si O Si Si O O Si O O O O Si Si O O O Si O Si O O O O O O O O Si O Si Si O O O O O Hf O O Hf Hf Hf O O Hf O O O O O Hf O O Hf Hf Hf Hf O O O O O Hf O Hf O O O Hf O O O O O O O Hf Hf Hf Hf Hf O Hf Hf O O O O O O Hf O O Hf O O O Hf O O Hf O O O O B O B O O O O O O Pa Pa", "tags": "101011100100100101101010100100100100001110111010000001001110011101100010112121111111211222211212121111211221211222221111112121111111211112211111111111111111", "positions_angstrom": [[3.63, 1.62, 9.972], [4.858, 1.587, 7.502], [4.874, 6.767, 9.354], [4.294, 5.002, 6.58], [0.597, 2.919, 11.68], [3.629, 2.478, 11.377], [1.171, 8.551, 12.738], [9.667, 4.363, 5.985], [8.791, 8.791, 8.128], [2.202, 3.385, 11.53], [9.619, 6.216, 7.648], [8.195, 3.984, 6.606], [3.928, 5.859, 10.304], [8.882, 0.385, 5.034], [7.023, 5.058, 6.25], [10.205, 3.63, 10.46], [2.601, 3.229, 5.769], [4.139, 10.281, 14.888], [7.891, 2.533, 10.502], [2.325, 1.642, 5.87], [2.144, 9.562, 13.469], [7.65, 1.052, 5.879], [1.956, 7.432, 11.899], [9.894, 7.629, 8.385], [5.102, 6.928, 12.528], [5.708, 5.776, 6.837], [1.197, 8.036, 6.109], [9.485, 6.043, 12.29], [0.794, 8.129, 7.706], [0.125, 5.529, 6.554], [5.512, 7.977, 10.176], [8.999, 10.402, 8.134], [2.305, 1.253, 7.473], [8.048, 7.353, 14.067], [0.942, 1.291, 5.127], [7.701, 0.554, 7.431], [5.988, 5.991, 8.425], [3.509, 1.893, 8.38], [5.959, 9.465, 12.302], [7.612, 7.574, 11.441], [0.68, 6.442, 14.852], [0.524, 9.231, 5.256], [6.046, 7.996, 11.694], [2.523, 10.354, 14.868], [0.647, 1.327, 11.291], [8.339, 3.732, 8.202], [8.65, 5.884, 13.694], [3.242, 3.494, 8.389], [4.696, 9.592, 6.946], [5.389, 7.23, 6.176], [7.774, 2.646, 5.827], [4.857, 0.524, 6.244], [4.173, 8.086, 6.853], [8.119, 5.225, 10.261], [3.883, 7.493, 8.347], [3.593, 0.827, 5.261], [8.685, 3.777, 9.812], [0.314, 7.848, 13.987], [8.756, 6.552, 10.943], [1.544, 5.079, 7.214], [6.196, 0.616, 5.346], [8.615, 0.714, 11.972], [4.691, 3.719, 11.639], [9.834, 7.284, 9.968], [0.556, 6.672, 5.488], [9.445, 0.198, 9.652], [0.13, 3.106, 13.204], [10.387, 0.167, 5.614], [2.803, 8.039, 5.993], [2.924, 4.26, 6.984], [9.968, 0.25, 11.171], [10.269, 0.291, 7.224], [5.005, 2.814, 19.667], [8.473, 1.06, 20.097], [6.093, 4.573, 21.143], [5.886, 2.202, 14.748], [1.818, 6.319, 22.12], [5.095, 6.338, 19.625], [1.956, 9.602, 16.195], [1.838, 6.442, 18.155], [6.3, 2.368, 16.814], [5.396, 0.426, 13.535], [3.956, 1.445, 12.545], [8.478, 8.002, 20.19], [9.503, 1.071, 21.897], [9.33, 3.249, 16.437], [4.322, 4.621, 14.081], [6.092, 1.072, 21.15], [8.289, 2.82, 22.244], [3.148, 8.071, 22.081], [6.981, 6.325, 20.524], [8.569, 8.73, 16.366], [0.888, 6.765, 16.376], [1.818, 9.816, 22.123], [4.097, 8.087, 20.288], [6.982, 2.822, 20.525], [1.61, 2.959, 18.234], [8.287, 6.315, 22.24], [7.484, 4.765, 13.58], [3.078, 4.575, 18.245], [10.083, 10.073, 18.398], [7.812, 0.966, 16.638], [9.505, 4.571, 21.884], [2.696, 1.154, 18.525], [5.919, 3.611, 13.345], [3.144, 1.069, 22.07], [0.067, 2.813, 21.181], [7.504, 2.935, 18.44], [6.982, 9.823, 20.528], [8.454, 4.589, 20.153], [2.605, 6.365, 20.208], [8.287, 9.817, 22.25], [0.066, 6.318, 21.184], [0.066, 9.817, 21.193], [6.091, 8.073, 21.151], [0.778, 4.566, 22.957], [4.061, 4.576, 20.192], [4.011, 1.061, 20.18], [6.476, 9.783, 16.811], [9.107, 4.448, 18.116], [0.338, 2.364, 15.174], [1.963, 1.34, 14.699], [9.504, 8.071, 21.893], [9.142, 8.157, 18.244], [3.146, 4.573, 22.069], [3.286, 8.193, 18.251], [2.516, 9.74, 20.215], [7.438, 9.488, 18.553], [5.327, 0.81, 17.378], [5.23, 4.029, 16.659], [3.548, 4.677, 16.016], [5.004, 9.832, 19.758], [0.778, 1.071, 22.966], [9.205, 1.327, 18.031], [9.797, 0.523, 14.631], [0.509, 4.998, 18.396], [0.652, 7.972, 18.666], [1.817, 2.818, 22.118], [0.777, 8.065, 22.965], [5.271, 8.2, 16.874], [1.586, 9.956, 18.104], [10.209, 2.816, 18.88], [2.013, 5.79, 14.168], [2.5, 2.974, 20.224], [9.83, 5.535, 14.751], [4.093, 7.703, 17.2], [6.652, 1.876, 12.385], [7.727, 1.72, 11.593], [0.619, 1.37, 17.076], [10.454, 9.367, 11.923], [1.849, 3.572, 16.194], [8.262, 6.307, 18.196], [3.509, 6.59, 16.623], [6.814, 9.98, 14.767], [3.306, 5.754, 12.303], [8.804, 9.32, 14.35]]}, "structure_after_r2SCAN": {"cell_angstrom": [10.5, 10.5, 28.0], "elements": "O O Si O Si Si Si O O O O Si O O O O O O O Si O Si O Si O Si Si O O Si O Si O O O O O Si O O Si O Si Si O O Si O O O O Si Si O O O Si O Si O O O O O O O O Si O Si Si O O O O O Hf O O Hf Hf Hf O O Hf O O O O O Hf O O Hf Hf Hf Hf O O O O O Hf O Hf O O O Hf O O O O O O O Hf Hf Hf Hf Hf O Hf Hf O O O O O O Hf O O Hf O O O Hf O O Hf O O O O B O B O O O O O O Pa Pa", "tags": "101011100100100101101010100100100100001110111010000001001110011101100010112121111111211222211212121111211221211222221111112121111111211112211111111111111111", "positions_angstrom": [[3.646, 1.641, 9.972], [4.858, 1.587, 7.502], [4.898, 6.79, 9.348], [4.294, 5.002, 6.58], [0.617, 2.989, 11.622], [3.652, 2.533, 11.359], [1.247, 8.653, 12.725], [9.667, 4.363, 5.985], [8.791, 8.791, 8.128], [2.228, 3.437, 11.497], [9.619, 6.216, 7.648], [8.195, 3.984, 6.606], [3.959, 5.89, 10.302], [8.882, 0.385, 5.034], [7.023, 5.058, 6.25], [10.267, 3.726, 10.387], [2.601, 3.229, 5.769], [4.173, 10.404, 14.859], [7.996, 2.559, 10.52], [2.325, 1.642, 5.87], [2.173, 9.711, 13.447], [7.65, 1.052, 5.879], [2.076, 7.528, 11.933], [9.894, 7.629, 8.385], [5.148, 6.975, 12.471], [5.708, 5.776, 6.837], [1.197, 8.036, 6.109], [9.506, 6.08, 12.272], [0.794, 8.129, 7.706], [0.125, 5.529, 6.554], [5.557, 8.016, 10.13], [8.999, 10.402, 8.134], [2.305, 1.253, 7.473], [8.129, 7.448, 14.075], [0.942, 1.291, 5.127], [7.701, 0.554, 7.431], [5.988, 5.991, 8.425], [3.509, 1.893, 8.38], [5.976, 9.526, 12.26], [7.645, 7.625, 11.422], [0.722, 6.55, 14.822], [0.524, 9.231, 5.256], [6.08, 8.058, 11.657], [2.553, 10.521, 14.84], [0.647, 1.4, 11.226], [8.339, 3.732, 8.202], [8.688, 5.97, 13.693], [3.242, 3.494, 8.389], [4.696, 9.592, 6.946], [5.389, 7.23, 6.176], [7.774, 2.646, 5.827], [4.857, 0.524, 6.244], [4.173, 8.086, 6.853], [8.126, 5.261, 10.249], [3.883, 7.493, 8.347], [3.593, 0.827, 5.261], [8.722, 3.821, 9.798], [0.369, 7.943, 13.945], [8.774, 6.583, 10.934], [1.544, 5.079, 7.214], [6.196, 0.616, 5.346], [8.642, 0.721, 11.977], [4.72, 3.768, 11.63], [9.868, 7.298, 9.967], [0.556, 6.672, 5.488], [9.442, 0.21, 9.644], [0.119, 3.193, 13.125], [10.387, 0.167, 5.614], [2.803, 8.039, 5.993], [2.924, 4.26, 6.984], [9.995, 0.295, 11.146], [10.269, 0.291, 7.224], [5.005, 3.092, 19.567], [8.441, 1.334, 20.024], [6.073, 4.853, 21.075], [5.865, 2.32, 14.724], [1.798, 6.6, 22.052], [5.093, 6.61, 19.546], [1.967, 9.794, 16.166], [1.848, 6.689, 18.116], [6.238, 2.598, 16.811], [5.434, 0.509, 13.504], [3.973, 1.501, 12.524], [8.457, 8.248, 20.116], [9.484, 1.351, 21.829], [9.366, 3.432, 16.4], [4.341, 4.784, 13.988], [6.072, 1.353, 21.082], [8.27, 3.101, 22.176], [3.128, 8.351, 22.013], [6.961, 6.605, 20.456], [8.597, 8.996, 16.302], [0.892, 6.919, 16.336], [1.799, 10.097, 22.055], [4.09, 8.366, 20.23], [6.962, 3.102, 20.457], [1.603, 3.203, 18.174], [8.268, 6.595, 22.172], [7.518, 4.854, 13.595], [3.093, 4.827, 18.142], [10.073, 10.33, 18.358], [7.756, 1.239, 16.585], [9.485, 4.851, 21.817], [2.702, 1.414, 18.457], [5.947, 3.703, 13.352], [3.124, 1.349, 22.003], [0.047, 3.093, 21.113], [7.489, 3.218, 18.37], [6.962, 10.103, 20.46], [8.435, 4.881, 20.069], [2.607, 6.62, 20.148], [8.267, 10.097, 22.182], [0.046, 6.598, 21.116], [0.046, 10.097, 21.125], [6.071, 8.353, 21.084], [0.759, 4.846, 22.889], [4.049, 4.853, 20.133], [3.996, 1.341, 20.119], [6.475, 10.028, 16.751], [9.134, 4.694, 18.048], [0.359, 2.521, 15.143], [2.0, 1.508, 14.654], [9.484, 8.351, 21.825], [9.151, 8.422, 18.19], [3.126, 4.853, 22.001], [3.307, 8.435, 18.199], [2.501, 10.015, 20.146], [7.431, 9.742, 18.488], [5.284, 1.021, 17.32], [5.215, 4.266, 16.483], [3.502, 4.932, 15.949], [4.992, 10.112, 19.705], [0.758, 1.351, 22.898], [9.184, 1.576, 17.963], [9.842, 0.641, 14.618], [0.538, 5.225, 18.383], [0.656, 8.222, 18.594], [1.797, 3.098, 22.05], [0.757, 8.345, 22.897], [5.301, 8.428, 16.843], [1.578, 10.217, 18.068], [10.205, 3.041, 18.819], [2.075, 5.89, 14.188], [2.501, 3.246, 20.158], [9.906, 5.598, 14.704], [4.109, 7.944, 17.148], [6.708, 1.963, 12.39], [7.783, 1.762, 11.61], [0.624, 1.578, 17.028], [10.521, 9.43, 11.892], [1.839, 3.765, 16.125], [8.344, 6.563, 18.032], [3.525, 6.851, 16.542], [6.879, 10.148, 14.701], [3.37, 5.807, 12.293], [8.847, 9.462, 14.294]]}, "run_times": ["melt and quench of 2 cells with the learned potential PET-MAD, 64 runs (156 atoms): 2,902 to 4,770 s each on 4 vCPUs (AMD EPYC).", "r²SCAN relaxation, 127 runs (156 atoms): 248 to 3,036 s each on 16 vCPUs (AMD EPYC, Intel Xeon).", "HSE06 single point, 4 runs (156 atoms): 382 to 562 s each on 16 vCPUs (AMD EPYC)."]}